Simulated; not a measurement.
{"material": "amorphous Sb₃₄Sn₈Se₅₈", "family": "selector and phase-change alloys", "design": {"base": "Se", "second": "Sb", "second_percent": 34, "third": "Sn", "third_percent": 8, "fourth": null, "fourth_percent": 0}, "nominal_atomic_percent": {"Sb": 34.0, "Se": 58.0, "Sn": 8.0}, "method": "A learned potential (a NEP) cooled 6 melts of about 100 atoms (starting temperature 1200 K) at 0.7 to 2.1 K/ps, under 0.3 GPa, and another, PET-MAD, annealed them. r²SCAN+rVV10 then relaxed each glass's atoms and volume at 0 K. The melts were cooled under a load, which was chosen to bring six trial glasses near their measured densities. So fast a quench leaves more disorder than a real glass has, and the composition may really crystallise or unmix. VASP then calculated the cells in r²SCAN+rVV10 at one k-point, without spin. A cell counts as relaxed if no force is over 0.15 eV/Å. A learned potential proposes how the ions follow a strain or a field, and directions in which it slides are pinned. That can leave one cell's modulus a fifth too high. The moduli are Voigt's averages, an upper bound. Neighbours are counted within 0.4 Å of the sum of their covalent radii but not across four-membered rings, and their means are over the atoms. The mean bond length averages each kind of bond's median. The formation energy is from the elements' crystals and molecules, whose runs had their own cutoff and k-meshes, with no correction. The electrons' responses are plain r²SCAN's. The spectrum is of independent electrons on a finer mesh, with the empty bands raised by HSE06's shift. Tauc's line is fitted where α is 100,000 to 400,000 per cm. The index is at 1550 nm, from that spectrum alone. The index leaves out the defects' absorption, below the Tauc gap or under 0.25 eV in r²SCAN. A nearly gapless cell's index can be a fifth from the others'.", "check_against_measurements": {"summary": "Against measurements on chalcogenide films and glasses, this method's mean error, and its root-mean-square error in a change, were: density 3% low and 4% (32 cases, and 1 with no value); Young's modulus 14% low and 20% (32 cases); index 7% high and 11% (18 cases); dielectric constant κ 4% high and 24% (8 cases, and 2 with no value); Tauc gap 22% low and 29% (27 cases). Over amorphous materials of all sorts, they were 1% high and 2% for 50 bond lengths, and 1% high and 13% for 53 coordination numbers. Between like materials the Tauc gap did no better than predicting no change. There were too few cases to judge dielectric constant κ. No formation energy or thermal conductivity was compared.", "properties": {"density": {"bar": "met", "least_change_taken_as_resolved": "10%"}, "Young's modulus": {"bar": "missed, with an error in a change of 20%, against a bar of 13% and 44% for predicting no change", "least_change_taken_as_resolved": "22%"}, "refractive index": {"bar": "missed, with an error in a change of 11%, against a bar of 3.5% and 22% for predicting no change", "least_change_taken_as_resolved": "13%"}, "mean bond length": {"bar": "missed, with an error in a change of 2.7% among films, against a bar of 2% and 22% for predicting no change", "least_change_taken_as_resolved": "4%"}, "mean coordination number": {"bar": "missed, with an error in a change of 13% (15% among films), against a bar of 10% and 69% for predicting no change", "least_change_taken_as_resolved": "17%"}}, "failed": {"Tauc gap, between like materials": "an error in a change of 29%, against a bar of 9% and 24% for predicting no change"}}, "remarks": ["Tauc's line is fitted to the cells' mean r²SCAN spectrum of independent electrons, raised by that much, where α is 100,000 to 400,000 cm⁻¹."], "density_g_per_cm3": {"mean": 5.297, "standard_error": 0.021, "cells": 6}, "youngs_modulus_gpa": {"mean": 20.935, "standard_error": 0.592, "cells": 6}, "refractive_index": {"mean": 3.45, "standard_error": 0.038, "cells": 4}, "static_dielectric_constant": {"mean": 35.152, "standard_error": 1.371, "cells": 3}, "tauc_gap_ev": {"mean": 1.232, "standard_error": 0.06, "cells": 4}, "mean_coordination": {"mean": 2.64, "standard_error": 0.016, "cells": 6}, "mean_bond_length_angstrom": {"mean": 2.676, "standard_error": 0.002, "cells": 6}, "formation_energy_ev_per_atom": {"mean": -0.219, "standard_error": 0.002, "cells": 6}, "reuss_lower_bound_on_youngs_modulus_gpa": 18.181, "neighbours": {"Sb": {"Sb": {"number": 0.098, "median_distance_angstrom": 2.959}, "Se": {"number": 3.078, "median_distance_angstrom": 2.645}}, "Se": {"Sb": {"number": 1.805, "median_distance_angstrom": 2.645}, "Sn": {"number": 0.434, "median_distance_angstrom": 2.78}}, "Sn": {"Sb": {"number": 0.042, "median_distance_angstrom": 3.013}, "Se": {"number": 3.146, "median_distance_angstrom": 2.78}, "Sn": {"number": 0.042, "median_distance_angstrom": 2.968}}}, "spectrum": {"note": "Near and below the gap it includes the defect states that so fast a quench leaves.", "photon_energy_ev": [0.2, 0.7, 1.2, 1.7, 2.2, 2.7, 3.2, 3.7, 4.2], "epsilon_2": [0.0, 0.0, 0.636, 3.443, 8.384, 12.868, 15.287, 14.808, 13.4]}, "notes_on_the_results": {"remarks": ["3 of the 6 melts showed Bragg peaks at first, and ended amorphous only when cooled again, faster.", "Cell 2 gave no response to a field. The electrons didn't reach self-consistency.", "HSE06's highest filled and lowest empty levels at Γ, which may be a defect's, lie 1.00, 1.09, 1.35, 1.38 eV apart in the cells. It puts the six levels on each side of the gap 0.36 eV further apart, on average, than r²SCAN does.", "The cells' own indices are 3.535, 3.488, 3.371, 3.404, and those cells' mean density is 5.292 g/cm³."]}, "run_times": ["melt and quench on a learned NEP in LAMMPS, and an anneal on PET-MAD-S 1.6, 6 runs (100 atoms): 1,000 to 1,262 s each on 4 vCPUs (AMD EPYC).", "r²SCAN+rVV10 relaxation in VASP, 6 runs (100 atoms): 497 to 1,905 s each on 16 vCPUs (AMD EPYC, Intel Xeon).", "r²SCAN response to a field in VASP, 3 runs (100 atoms): 1,797 to 2,712 s each on 16 vCPUs (AMD EPYC, Intel Xeon).", "r²SCAN+rVV10 force constants in VASP, 3 runs (100 atoms): 366 to 639 s each on 16 vCPUs (AMD EPYC, Intel Xeon).", "r²SCAN+rVV10 elastic constants in VASP, 6 runs (100 atoms): 605 to 1,393 s each on 16 vCPUs (AMD EPYC, Intel Xeon).", "HSE06 levels in VASP, 4 runs (100 atoms): 200 to 369 s each on 16 vCPUs (AMD EPYC, Intel Xeon).", "r²SCAN optical spectrum in VASP, 4 runs (100 atoms): 417 to 941 s each on 16 vCPUs (AMD EPYC).", "r²SCAN response to a field in VASP, with no result: 3,243 s on 16 vCPUs (Intel Xeon)."]}